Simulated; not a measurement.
{"formula": "IrS2", "space_group": "Pnma", "property": "relaxed structure and ground state", "method": {"name": "LDA", "program": "dft", "in_general": "The crystal is relaxed with density functional theory in a plane-wave PAW code, using LDA, the local density approximation, with spin. DFT starts from a learned potential's guess (PET-MAD or PET-OMat) where that lies near the starting structure, and from the starting structure too where the guess goes far. A few collinear magnetic orders are tried wherever a moment survives, and the relaxation keeps the starting symmetry unless such an order lowers it. All this is at 0 K, for perfectly ordered crystals, without zero-point energy, spin–orbit coupling, a Hubbard U or long-range dispersion forces.", "caveats": ["Its PAW files were made for PBE, and in tests two programs' LDA formation energies typically differed by 0.01 eV per atom, and by 0.02 in oxides."]}, "structure": {"cell": {"a": 19.587, "b": 3.558, "c": 5.569}, "sites": [["Ir", "4c", 0.0777, 0.25, 0.0749], ["Ir", "4c", 0.3042, 0.25, 0.0644], ["S", "4c", 0.1227, 0.25, 0.4581], ["S", "4c", 0.2629, 0.25, 0.6834], ["S", "4c", 0.3592, 0.25, 0.4402], ["S", "4c", 0.4916, 0.25, 0.7257]], "relaxed_in": "LDA", "starting_structure": "a measured one from the Crystallography Open Database", "before_relaxation": {"space_group": "Pnma", "cell": {"a": 19.791, "b": 3.567, "c": 5.624}, "sites": [["Ir", "4c", 0.0769, 0.25, 0.076], ["Ir", "4c", 0.3038, 0.25, 0.0599], ["S", "4c", 0.1247, 0.25, 0.4531], ["S", "4c", 0.2631, 0.25, 0.672], ["S", "4c", 0.3585, 0.25, 0.4388], ["S", "4c", 0.4908, 0.25, 0.727]]}}, "values": {"volume_Å3_per_atom": 16.17, "density_g_per_cm3": 8.77, "formation_energy_eV_per_atom": -0.561, "band_gap_eV": 0.47, "least_direct_gap_eV": 0.59, "magnetic_order": "none"}, "measured": ["Measured at an unlisted temperature: a = 19.791 Å, b = 3.567 Å and c = 5.624 Å (Jobic et al., Journal of Solid State Chemistry 89, 315, 1990; COD 1538595). The relaxed volume is 2.2% smaller. In the measured cell, the relaxed fractional coordinates put every atom within 0.07 Å of its measured place."], "notes_on_the_results": {"notes": ["Relaxed IrS₂: space group Pnma, 24 atoms in the primitive cell, 16.17 Å³ per atom, 8.77 g/cm³", "Neighbours: Ir1 has 6 S at 2.29 to 2.39 Å [IrS₆ octahedron, angles 81 to 102°]. Ir2 has 6 S at 2.27 to 2.36 Å [IrS₆ octahedron, angles 81 to 101°]. S1 has 3 Ir (1 at 2.31 and 2 at 2.36 Å). S2 has 3 Ir (1 at 2.27 and 2 at 2.31 Å) and 1 S at 2.32 Å. S3 has 3 Ir (2 at 2.29 and 1 at 2.35 Å) and 1 S at 2.32 Å. S4 has 3 Ir (1 at 2.38 and 2 at 2.39 Å). The shortest Ir–Ir distance is 3.56 Å.", "Formation energy: −0.561 eV per atom, from fcc Ir (space group Fm-3m) and orthorhombic S₈ (space group Fddd).", "Magnetism: no moments survive from a start with parallel spins.", "Band gap (LDA): 0.47 eV, indirect, from a point near k = (0.08, 0.15, 0.15) to a point near k = (0, 0, 0.14). At their nearest, the two edges' k-points lie 0.27 Å⁻¹ apart. The least direct gap is 0.59 eV, at a point near k = (0, 0, 0.12). Here k is in the reciprocal axes of the conventional cell."]}, "run_times": {"this_calculation": ["LDA single point, 3 runs (24 atoms): from 25 s (96 k-points) to 35 s (24 k-points, spin-polarised) on 4 vCPUs (Intel Xeon), summing to 88 s.", "LDA relaxation (24 atoms, 48 k-points, 8 steps): 1.8 min on 16 vCPUs (AMD EPYC).", "LDA single point with band energies (24 atoms, 60 k-points, bands at 83 k-points): 13 s on 16 vCPUs (AMD EPYC).", "LDA single point with band energies, 2 runs (24 atoms, 60 k-points): 24 s (bands at 23 k-points) and 34 s (bands at 15 k-points) on 4 vCPUs (Intel Xeon).", "Together these used 42 vCPU-minutes."]}}